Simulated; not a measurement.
{"formula": "VBr3", "space_group": "C2/c", "property": "band gap", "method": {"name": "HSE06, without phonons or spin–orbit coupling", "program": "dft", "known_error": "In our tests on 44 magnetic insulators of 3d metals, HSE06 missed the measured gap, mostly an edge of absorption, by 0.7 eV on average, and was usually too wide."}, "notes": ["Whether the gap is direct is judged in the zone of the magnetic cell, which is twice as large as the crystal's primitive cell and folds its bands.", "Excitations within a partly filled d shell can absorb light far below this gap.", "The remaining notes are on the crystal's structure and ground state.", "r²SCAN+U+rVV10 can choose the wrong magnetic order, or give one to a crystal that really has none.", "With a U, an order of the d orbitals can distort a crystal far more than it really does."], "caution": "The crystal's structure or ground state is in some doubt; see the notes after the results.", "values": {"band_gap_eV": 2.58, "gap_type": "indirect", "least_direct_gap_eV": 2.61, "sizes_of_the_largest_moments_within_atomic_spheres_μB": {"V": 1.79}}, "structure": {"cell": {"a": 11.264, "b": 6.489, "c": 6.193, "beta": 90.92}, "sites": [["V", "4a", 0, 0, 0], ["Br", "4e", 0, 0.31, 0.25], ["Br", "8f", 0.155, 0.1555, 0.7453]], "relaxed_in": "r²SCAN+U+rVV10 (U = 1 eV on V)", "starting_structure": "a calculated one from the Alexandria database"}, "ground_state": {"method": "r²SCAN+U+rVV10", "program": "dft", "energy_above_hull_meV_per_atom": 30, "band_gap_eV": 1.42, "magnetic_order": "antiferromagnetic"}, "notes_on_the_results": {"notes": ["The remaining notes are on the crystal's structure and ground state.", "The crystal's relaxation began in space group P6_3/mcm with 8 atoms in the primitive cell, and didn't keep that symmetry.", "The crystal lies 30 meV per atom above another structure of this formula, one built by analogy with a form of CrBr₃, in space group P-1."]}, "run_times": {"this_property": ["HSE06 single point with band energies (16 atoms, 18 k-points, bands at 10 k-points, spin-polarised): 39 s on 16 vCPUs (AMD EPYC)."]}}